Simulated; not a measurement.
{"formula": "CoPtSi", "space_group": "F-43m", "property": "relaxed structure and formation energy", "method": {"name": "r²SCAN", "program": "our DFT code", "known_error": "On magnetic metals in our tests, it missed measured formation enthalpies by 0.08 eV per atom and volumes by 2% on average. Its competing phases and elements may have used any of our builds. Put on one zero, their energies agreed within 0.13 meV per atom in nine of ten, but about one magnetic run in fifty ended in another state."}, "notes": ["A learned potential took the relaxation's first steps, and DFT finished it. No distortion of lower symmetry was looked for, except any that an order of spins or orbitals brings, so the crystal may be unstable against one.", "The values with spin–orbit coupling rest on a further run, with no atom moved and the spins started along c. All the others leave it out. In our tests on six compounds, our DFT code and VASP differed by 0.01 eV per atom on average in the coupling's effect on the formation energy.", "The hull is built from a list of measured and predicted phases of these elements, in the same method. Most of those were relaxed by a learned potential and then loosely by DFT, which in a few left the potential's cell as it was.", "In our tests the cohesive energies of 22 transition metals missed by 0.4 eV per atom on average, and a compound carries its elements' errors in proportion.", "The states at the Fermi level are averaged over about 0.1 eV.", "The formation energy is relative to ferromagnetic fcc Co (lower in r²SCAN than its usual form), fcc Pt and diamond Si.", "Our list of phases has no other structure of this formula, so none was compared.", "r²SCAN puts the magnetic metals Cr, Fe and Co too low in energy beside many of their compounds, so one that has been made can seem unstable, most of all where that element is among its competing phases. In our tests, the formation energies of CoSb, Co₂P, Zr₂Co, HfCo₂, FeGe, FeSi and Cr₃Si lay about 0.1 to 0.2 eV per atom above measured ones, but those of Pt's alloys with Cr or Fe (CrPt₃, FePt, FePt₃ and Fe₃Pt) lay about as far below."], "caution": "Some of these results are doubtful; see the notes after them.", "values": {"formation_energy_eV_per_atom": -0.492, "energy_above_hull_meV_per_atom": 52, "cohesive_energy_eV_per_atom": 5.52, "band_gap_eV": 0.0, "states_at_fermi_level_per_eV_per_atom": 0.39, "unenhanced_sommerfeld_coefficient_mJ_per_K2_per_mol_of_atoms": 0.93, "density_g_per_cm3": 11.31, "volume_Å3_per_atom": 13.81, "magnetic_order": "antiferromagnetic", "kind_of_order_is_decided_in_this_method": true, "net_moment_μB_per_formula_unit": 0.0, "formation_energy_with_spin_orbit_eV_per_atom": -0.479, "band_gap_with_spin_orbit_eV": 0.0, "states_at_fermi_level_with_spin_orbit_per_eV_per_atom": 0.4, "dimensions_of_bonding": 3, "is_polar": false, "nearest_neighbours_Å": {"Co–Si": 2.38, "Pt–Si": 2.38}, "neighbours": {"Co": "4 Si at 2.38 Å and 6 Pt at 2.75 Å", "Pt": "4 Si at 2.38 Å and 6 Co at 2.75 Å", "Si": "4 Co at 2.38 Å and 4 Pt at 2.38 Å"}, "shortest_distances_of_other_pairs_Å": {"Co–Co": 3.88, "Pt–Pt": 3.88, "Si–Si": 3.88}, "lowest_mixture_of_other_formulas": [{"formula": "Pt2Si", "space_group": "I4/mmm", "share_of_atoms": 0.5, "formation_energy_eV_per_atom": -0.769, "structure_is_from": "the Materials Project"}, {"formula": "Co3Si", "space_group": "Fm-3m", "share_of_atoms": 0.333, "formation_energy_eV_per_atom": -0.24, "structure_is_by_analogy": true}, {"formula": "CoSi", "space_group": "P2_13", "share_of_atoms": 0.167, "formation_energy_eV_per_atom": -0.479, "structure_is_from": "the Materials Project"}], "energy_above_that_mixture_meV_per_atom": 52}, "structure": {"cell": {"a": 5.493}, "sites": [["Co", "4a", 0, 0, 0], ["Pt", "4b", 0.5, 0.5, 0.5], ["Si", "4c", 0.25, 0.25, 0.25]], "relaxed_in": "r²SCAN", "before_relaxation": {"source": "a calculated one from the Open Quantum Materials Database", "space_group": "F-43m", "cell": {"a": 5.518}, "sites": [["Co", "4a", 0, 0, 0], ["Pt", "4b", 0.5, 0.5, 0.5], ["Si", "4c", 0.25, 0.25, 0.25]]}}, "notes_on_the_results": {"notes": ["Only some starts reach its moments, and DFT often gives such a metal moments that the real one lacks, so this one's may not be real."]}, "run_times": {"relaxation_and_ground_state": ["The learned potential PET-OMat, first guess at the structure, which DFT may not use (3 atoms): 7 s on 4 vCPUs (Intel Xeon).", "Our DFT code, r²SCAN single point, 10 runs: from 4 s (3 atoms, 9×9×9 k-mesh, light settings) to 67 s (12 atoms, 256 k-points, spin-polarised, light settings) on 4 vCPUs (Intel Xeon), summing to 2.5 min.", "Our DFT code, r²SCAN single point (6 atoms, 2,916 k-points, spin-polarised): 24 s on 16 vCPUs (Intel Xeon).", "Our DFT code, r²SCAN relaxation, 6 runs (3 atoms): from 11 s (1,024 k-points, spin-polarised, 4 steps) to 23 s (17×17×17 k-mesh, 5 steps) on 4 vCPUs (Intel Xeon), summing to 89 s.", "Our DFT code, r²SCAN relaxation (6 atoms, 500 k-points, spin-polarised, 5 steps): 22 s on 16 vCPUs (Intel Xeon).", "Our DFT code, r²SCAN single point with band energies (6 atoms, 2,916 k-points, bands at 300 k-points, spin-polarised): 31 s on 16 vCPUs (Intel Xeon).", "Our DFT code, r²SCAN single point with density of states (6 atoms, 256 k-points, 2,048-point k-mesh for the density of states, spin-polarised): 8 s on 16 vCPUs (AMD EPYC).", "Our DFT code, r²SCAN+SOC single point with density of states (6 atoms, 256 k-points, 2,048-point k-mesh for the density of states): 26 s on 16 vCPUs (AMD EPYC).", "Together these used 46 vCPU-minutes."]}}